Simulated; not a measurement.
{"material": "amorphous Si₀.₈Ga₀.₂O₁.₃₈N₀.₃₅ on Ga₂AsSb", "family": "amorphous insulators on silicon, germanium and other cubic channels", "design": {"channel": "Ga2AsSb", "host": "Si", "guest": "Ga", "share": 0.2, "nitrogen": 0.2}, "what": "one periodic stack of amorphous Si₀.₈Ga₀.₂O₁.₃₈N₀.₃₅ and Ga₂AsSb(001), with two interfaces", "formula": "Ga60As20N22O93Sb20Si48", "method": "A stack is periodic, with two abrupt interfaces on Ga₂AsSb(001), and has no native oxide, interlayer, hydrogen or fixed charge. Both of the channel's faces end in Ga. The insulator has just enough extra anions to take the electrons of the faces' cut bonds. The channel is an unstrained, ordered cell of eight atoms, and not a random alloy. The insulator was melted and quenched between the faces by the learned potential PET-MAD, with every mass set to 25 u, under restraints that keep the channel whole, its back bonds free of anions, the anions apart and the film unpolarised. Then r²SCAN relaxed it for up to about eight steps at one k-point, with the channel's inner planes held, and lined up the two sides by the potentials at their atoms. The insulator's edges are medians over 6 cells of the glass alone, which PET-MAD quenched and r²SCAN relaxed. They are from PBE0 with 1/ε∞ of exact exchange, in one snapshot of PET-MAD's zero-point and 300 K vibrations. The channel's edges are HSE06's at r²SCAN's lattice, with the valence edge raised as spin–orbit coupling raises r²SCAN's. The code is our DFT code, but for the channel's lattice and spin–orbit shift and the glass's ε∞, which are VASP's.", "check_against_measurements": {"summary": "This method failed its check, against internal photoemission from one group on 12 channels and photoemission from seven groups on silicon. Between channels, a change in the insulator's conduction edge over the channel's valence edge was 0.68 eV off (root mean square), where 0.5 was allowed and predicting no change gives 0.70. A change of insulator was 0.69 eV off for electrons, against 0.64, and 0.87 for holes, against 0.92. Without silica, both were about twice as far off as predicting no change. Against internal photoemission, the conduction edges of insulators other than silica lay 0.5 eV too low on silicon, on average, and 0.5 eV too high on germanium. Barriers for holes were 0.7 eV too high on average, and Al₂O₃'s and HfO₂'s on silicon 0.9 to 2.3 eV too high. Nine of the alloy channels weren't compared, SiGe among them. The channel's gap, which the barrier for electrons subtracts, is unchecked, as are the density, the permittivity and the bonds.", "properties": {}}, "caveats": ["The potential feels no long-range field, and it sets where the ions near the interface end up, and so the interface's dipole. Melting eight pairs again in r²SCAN moved their mean barriers by up to 0.7 eV, and the standard errors leave that out.", "A stack has a gap if r²SCAN gives it over 0.3 eV at its one k-point. The others are averaged in, and the mean is unsound if they are the majority.", "By our own rule, a cell is partly crystallised if its cations' strongest Bragg peak is over half a perfect crystal's. Glassy ones have 0.15 to 0.4 of it, and some lie between.", "The hybrid's gaps of these glasses can miss those of real films by about 2 eV either way. Silica's is 9.9 eV against a measured 8.9 (Afanas'ev and Stesmans, 2000)."], "this_stack": {"electron_barrier_ev": 3.455, "hole_barrier_ev": 2.926, "r2scan_gap_at_one_k_point_ev": 1.313}, "mean_of_all_stacks": {"electron_barrier_ev": 2.849, "hole_barrier_ev": 3.535, "percent_with_a_gap": 90.0}, "partly_crystallised": false, "strongest_bragg_peak_of_the_cations": 0.199, "mean_atom_of_the_channel_faces": {"bonds_to_insulator_anions": 2.0, "bonds_to_insulator_cations": 0.375, "bonds_along_the_face": 0.0, "share_with_under_four_bonds": 0.062}, "largest_force_left_ev_angstrom": 0.059, "quench_ps": 14.1, "structure_from_learned_potential": {"lattice_angstrom": [[11.814, 0.0, 0.0], [0.0, 11.814, 0.0], [0.0, 0.0, 33.527]], "sites_fractional": [["Ga", 0.011, 0.9875, 0.436], ["Ga", 0.2467, 0.2744, 0.4455], ["Ga", 0.9888, 0.4856, 0.4303], ["Ga", 0.2754, 0.7748, 0.4434], ["Ga", 0.5007, 0.9825, 0.4379], ["Ga", 0.761, 0.2591, 0.4405], ["Ga", 0.4897, 0.4659, 0.4477], ["Ga", 0.778, 0.7999, 0.4419], ["As", 0.1349, 0.381, 0.3924], ["Sb", 0.3705, 0.13, 0.4], ["As", 0.1388, 0.8713, 0.3965], ["Sb", 0.3854, 0.6215, 0.4023], ["As", 0.6276, 0.3745, 0.3983], ["Sb", 0.8784, 0.1219, 0.3947], ["As", 0.6333, 0.8787, 0.3954], ["Sb", 0.8663, 0.6369, 0.3977], ["Ga", 0.0137, 0.2519, 0.3521], ["Ga", 0.2459, 0.005, 0.3528], ["Ga", 0.0122, 0.7503, 0.3532], ["Ga", 0.2479, 0.5082, 0.3521], ["Ga", 0.5093, 0.2492, 0.3543], ["Ga", 0.7422, 0.0049, 0.3507], ["Ga", 0.5126, 0.7465, 0.3538], ["Ga", 0.7383, 0.5011, 0.3531], ["As", 0.125, 0.125, 0.3083], ["Sb", 0.375, 0.375, 0.3083], ["As", 0.125, 0.625, 0.3083], ["Sb", 0.375, 0.875, 0.3083], ["As", 0.625, 0.125, 0.3083], ["Sb", 0.875, 0.375, 0.3083], ["As", 0.625, 0.625, 0.3083], ["Sb", 0.875, 0.875, 0.3083], ["Ga", 0.0087, 0.0, 0.2643], ["Ga", 0.2413, 0.25, 0.2643], ["Ga", 0.0087, 0.5, 0.2643], ["Ga", 0.2413, 0.75, 0.2643], ["Ga", 0.5087, 0.0, 0.2643], ["Ga", 0.7413, 0.25, 0.2643], ["Ga", 0.5087, 0.5, 0.2643], ["Ga", 0.7413, 0.75, 0.2643], ["As", 0.125, 0.375, 0.2202], ["Sb", 0.375, 0.125, 0.2202], ["As", 0.125, 0.875, 0.2202], ["Sb", 0.375, 0.625, 0.2202], ["As", 0.625, 0.375, 0.2202], ["Sb", 0.875, 0.125, 0.2202], ["As", 0.625, 0.875, 0.2202], ["Sb", 0.875, 0.625, 0.2202], ["Ga", 0.0087, 0.25, 0.1762], ["Ga", 0.2413, 0.0, 0.1762], ["Ga", 0.0087, 0.75, 0.1762], ["Ga", 0.2413, 0.5, 0.1762], ["Ga", 0.5087, 0.25, 0.1762], ["Ga", 0.7413, 0.0, 0.1762], ["Ga", 0.5087, 0.75, 0.1762], ["Ga", 0.7413, 0.5, 0.1762], ["As", 0.125, 0.125, 0.1321], ["Sb", 0.375, 0.375, 0.1321], ["As", 0.125, 0.625, 0.1321], ["Sb", 0.375, 0.875, 0.1321], ["As", 0.625, 0.125, 0.1321], ["Sb", 0.875, 0.375, 0.1321], ["As", 0.625, 0.625, 0.1321], ["Sb", 0.875, 0.875, 0.1321], ["Ga", 0.0051, 0.0092, 0.0861], ["Ga", 0.2388, 0.2473, 0.0896], ["Ga", 0.0138, 0.4975, 0.0888], ["Ga", 0.2386, 0.7486, 0.0884], ["Ga", 0.5092, 0.0068, 0.091], ["Ga", 0.7498, 0.2388, 0.0848], ["Ga", 0.5236, 0.4933, 0.0881], ["Ga", 0.742, 0.7441, 0.0895], ["As", 0.1271, 0.3689, 0.0437], ["Sb", 0.3709, 0.1216, 0.0468], ["As", 0.1259, 0.8787, 0.0451], ["Sb", 0.3842, 0.6194, 0.0498], ["As", 0.6351, 0.3708, 0.0379], ["Sb", 0.8561, 0.0996, 0.0358], ["As", 0.6293, 0.8823, 0.0515], ["Sb", 0.8763, 0.6155, 0.0446], ["Ga", 0.9799, 0.2586, 0.0056], ["Ga", 0.2643, 0.976, 0.9994], ["Ga", 0.9729, 0.7825, 0.0075], ["Ga", 0.2647, 0.4857, 0.0065], ["Ga", 0.4749, 0.2711, 0.0035], ["Ga", 0.6948, 0.8899, 0.9818], ["Ga", 0.4833, 0.7837, 0.0136], ["Ga", 0.7835, 0.473, 0.9928], ["Si", 0.8783, 0.3373, 0.782], ["N", 0.9534, 0.2676, 0.5247], ["N", 0.5442, 0.2175, 0.7951], ["Si", 0.0987, 0.7132, 0.6461], ["O", 0.3229, 0.9873, 0.6667], ["O", 0.0178, 0.961, 0.9621], ["O", 0.5205, 0.0811, 0.6842], ["O", 0.11, 0.326, 0.6766], ["O", 0.0459, 0.7863, 0.8792], ["O", 0.6297, 0.8017, 0.824], ["O", 0.1545, 0.5079, 0.7211], ["O", 0.8973, 0.3497, 0.4518], ["Si", 0.7627, 0.3995, 0.866], ["O", 0.6475, 0.1983, 0.4803], ["O", 0.8038, 0.3856, 0.8203], ["O", 0.6857, 0.528, 0.6957], ["O", 0.7344, 0.5832, 0.5162], ["N", 0.4582, 0.2158, 0.9489], ["Si", 0.4449, 0.7391, 0.7286], ["O", 0.7082, 0.0808, 0.6361], ["Si", 0.6466, 0.4026, 0.6804], ["Ga", 0.9204, 0.5876, 0.5863], ["O", 0.4373, 0.4396, 0.9015], ["O", 0.0285, 0.6985, 0.6024], ["O", 0.6845, 0.7422, 0.5685], ["O", 0.2615, 0.6655, 0.5697], ["Ga", 0.5492, 0.1071, 0.9184], ["O", 0.9393, 0.143, 0.8632], ["O", 0.3495, 0.2566, 0.8321], ["Si", 0.5676, 0.1055, 0.8271], ["Si", 0.3254, 0.1344, 0.9293], ["Si", 0.9187, 0.7821, 0.7065], ["O", 0.6007, 0.5372, 0.5764], ["N", 0.2851, 0.2634, 0.909], ["Ga", 0.8149, 0.1976, 0.6431], ["Ga", 0.9352, 0.8463, 0.9297], ["O", 0.5714, 0.6821, 0.7298], ["O", 0.9085, 0.8758, 0.4619], ["Si", 0.966, 0.006, 0.8639], ["Si", 0.9624, 0.6858, 0.8632], ["O", 0.2526, 0.9777, 0.5942], ["Si", 0.1494, 0.6618, 0.9464], ["Si", 0.8868, 0.9686, 0.5004], ["O", 0.581, 0.9372, 0.7609], ["Si", 0.5137, 0.4792, 0.862], ["Si", 0.4017, 0.9432, 0.5066], ["Si", 0.0866, 0.3855, 0.7213], ["O", 0.8961, 0.6956, 0.5433], ["O", 0.9389, 0.4405, 0.5769], ["O", 0.1232, 0.5434, 0.9216], ["N", 0.0136, 0.3529, 0.8873], ["O", 0.8398, 0.8346, 0.9758], ["O", 0.9919, 0.9537, 0.8215], ["Si", 0.006, 0.3444, 0.4856], ["Si", 0.5737, 0.0632, 0.6396], ["O", 0.153, 0.2775, 0.7427], ["N", 0.3709, 0.7898, 0.6254], ["Ga", 0.4866, 0.88, 0.9374], ["N", 0.7839, 0.2597, 0.755], ["O", 0.3147, 0.0417, 0.5216], ["Si", 0.4031, 0.3322, 0.7116], ["O", 0.9768, 0.7699, 0.7494], ["N", 0.8879, 0.9303, 0.5496], ["O", 0.4663, 0.4339, 0.8203], ["O", 0.4919, 0.1967, 0.5364], ["O", 0.0015, 0.7, 0.6786], ["O", 0.787, 0.7299, 0.7017], ["O", 0.9078, 0.1772, 0.6911], ["O", 0.8339, 0.2324, 0.59], ["O", 0.3812, 0.0291, 0.7425], ["O", 0.2065, 0.4233, 0.8588], ["Ga", 0.9963, 0.8174, 0.5601], ["Si", 0.0798, 0.0619, 0.9393], ["O", 0.4117, 0.5638, 0.6154], ["N", 0.216, 0.0789, 0.9572], ["O", 0.7894, 0.8871, 0.7742], ["Si", 0.5772, 0.7425, 0.8637], ["O", 0.3663, 0.3926, 0.9762], ["N", 0.4552, 0.0062, 0.8212], ["O", 0.3924, 0.3355, 0.462], ["O", 0.7447, 0.3778, 0.543], ["N", 0.6052, 0.704, 0.6464], ["O", 0.5794, 0.7809, 0.9689], ["O", 0.2774, 0.9009, 0.8511], ["Ga", 0.9847, 0.0417, 0.6741], ["O", 0.5492, 0.931, 0.6279], ["Si", 0.2642, 0.5538, 0.6954], ["O", 0.1255, 0.0956, 0.6878], ["Si", 0.768, 0.6204, 0.9103], ["O", 0.0002, 0.186, 0.9431], ["O", 0.4677, 0.8301, 0.6931], ["Si", 0.1792, 0.2172, 0.6982], ["Si", 0.6741, 0.6535, 0.6051], ["N", 0.2142, 0.6209, 0.6509], ["O", 0.3476, 0.4431, 0.6889], ["O", 0.3873, 0.8842, 0.9832], ["N", 0.5333, 0.9949, 0.4941], ["N", 0.484, 0.8363, 0.8841], ["O", 0.0311, 0.5694, 0.8541], ["Si", 0.2478, 0.2905, 0.8606], ["Si", 0.501, 0.4681, 0.6045], ["O", 0.1998, 0.6132, 0.9872], ["O", 0.039, 0.4769, 0.4826], ["N", 0.0018, 0.0487, 0.4878], ["O", 0.2406, 0.704, 0.4898], ["Ga", 0.8181, 0.0432, 0.5835], ["N", 0.4016, 0.0313, 0.906], ["O", 0.8875, 0.7226, 0.8272], ["O", 0.4053, 0.8141, 0.7674], ["Ga", 0.516, 0.2893, 0.4957], ["Si", 0.2504, 0.759, 0.5337], ["Si", 0.0193, 0.2468, 0.8494], ["Si", 0.4405, 0.2249, 0.5793], ["Si", 0.7619, 0.7125, 0.5291], ["O", 0.9036, 0.362, 0.9678], ["O", 0.3092, 0.1889, 0.5814], ["N", 0.7659, 0.3262, 0.6736], ["Si", 0.2755, 0.9019, 0.6332], ["N", 0.3285, 0.2109, 0.6946], ["Ga", 0.6298, 0.2577, 0.7518], ["Si", 0.3142, 0.6594, 0.6144], ["O", 0.4444, 0.363, 0.5828], ["O", 0.8877, 0.6917, 0.9066], ["O", 0.987, 0.2892, 0.806], ["O", 0.6807, 0.0287, 0.8207], ["N", 0.5512, 0.3321, 0.7109], ["N", 0.5587, 0.4417, 0.4988], ["Ga", 0.9226, 0.8387, 0.793], ["O", 0.9252, 0.9097, 0.6901], ["O", 0.8037, 0.305, 0.9001], ["Si", 0.674, 0.9087, 0.7956], ["Si", 0.0543, 0.1614, 0.5126], ["O", 0.7258, 0.7888, 0.4926], ["Si", 0.9264, 0.3006, 0.9232], ["O", 0.3692, 0.8349, 0.5345], ["O", 0.7923, 0.5989, 0.6166], ["O", 0.7386, 0.5613, 0.952], ["O", 0.09, 0.0101, 0.8927], ["O", 0.6756, 0.7113, 0.8963], ["O", 0.8061, 0.5236, 0.8789], ["Si", 0.4354, 0.3119, 0.8004], ["Si", 0.3908, 0.3418, 0.9307], ["O", 0.0346, 0.7332, 0.9593], ["Si", 0.3864, 0.0757, 0.6966], ["O", 0.5759, 0.4236, 0.6399], ["O", 0.9211, 0.0684, 0.6246], ["Si", 0.6683, 0.6638, 0.6949], ["O", 0.1481, 0.2047, 0.8486], ["O", 0.5847, 0.1616, 0.8709], ["Si", 0.4484, 0.9468, 0.7731], ["Si", 0.2484, 0.0789, 0.5623], ["O", 0.6283, 0.4089, 0.8708], ["Si", 0.0939, 0.4747, 0.8809], ["O", 0.3689, 0.8983, 0.4602], ["O", 0.1538, 0.8412, 0.6437], ["O", 0.5083, 0.1578, 0.6132], ["O", 0.2325, 0.7521, 0.9247], ["Si", 0.403, 0.943, 0.8632], ["Si", 0.66, 0.4784, 0.5304], ["Ga", 0.182, 0.8485, 0.8861], ["O", 0.3446, 0.6476, 0.7186], ["O", 0.1214, 0.1172, 0.5518], ["O", 0.8762, 0.945, 0.893], ["O", 0.1374, 0.8333, 0.5415], ["N", 0.122, 0.2535, 0.48], ["Si", 0.5022, 0.8133, 0.6466], ["O", 0.7669, 0.0238, 0.4853], ["O", 0.61, 0.9917, 0.9488], ["Si", 0.8695, 0.3317, 0.5599], ["N", 0.9456, 0.3849, 0.7368], ["Si", 0.6524, 0.0719, 0.5077], ["Si", 0.8543, 0.2914, 0.7115], ["O", 0.5225, 0.6147, 0.8575], ["O", 0.3756, 0.3437, 0.7591], ["O", 0.6867, 0.0729, 0.554]]}, "structure_after_r2scan": {"lattice_angstrom": [[11.814, 0.0, 0.0], [0.0, 11.814, 0.0], [0.0, 0.0, 33.527]], "sites_fractional": [["Ga", 0.0051, 0.9842, 0.4355], ["Ga", 0.24, 0.2755, 0.4445], ["Ga", 0.9828, 0.4854, 0.4296], ["Ga", 0.2696, 0.7736, 0.4423], ["Ga", 0.4941, 0.981, 0.4365], ["Ga", 0.7553, 0.2593, 0.4397], ["Ga", 0.4823, 0.4651, 0.4462], ["Ga", 0.7718, 0.8013, 0.4413], ["As", 0.13, 0.3823, 0.3916], ["Sb", 0.3661, 0.1303, 0.3999], ["As", 0.1345, 0.8711, 0.3958], ["Sb", 0.3824, 0.6221, 0.4017], ["As", 0.6234, 0.375, 0.3972], ["Sb", 0.8751, 0.1217, 0.395], ["As", 0.6294, 0.8794, 0.3945], ["Sb", 0.8625, 0.6376, 0.3976], ["Ga", 0.0111, 0.2498, 0.3521], ["Ga", 0.2442, 0.004, 0.3526], ["Ga", 0.0099, 0.7487, 0.353], ["Ga", 0.247, 0.5079, 0.3518], ["Ga", 0.5072, 0.2474, 0.3541], ["Ga", 0.7414, 0.0045, 0.3504], ["Ga", 0.5114, 0.7454, 0.3534], ["Ga", 0.7373, 0.5006, 0.3529], ["As", 0.125, 0.125, 0.3083], ["Sb", 0.375, 0.375, 0.3083], ["As", 0.125, 0.625, 0.3083], ["Sb", 0.375, 0.875, 0.3083], ["As", 0.625, 0.125, 0.3083], ["Sb", 0.875, 0.375, 0.3083], ["As", 0.625, 0.625, 0.3083], ["Sb", 0.875, 0.875, 0.3083], ["Ga", 0.0087, 0.0, 0.2643], ["Ga", 0.2413, 0.25, 0.2643], ["Ga", 0.0087, 0.5, 0.2643], ["Ga", 0.2413, 0.75, 0.2643], ["Ga", 0.5087, 0.0, 0.2643], ["Ga", 0.7413, 0.25, 0.2643], ["Ga", 0.5087, 0.5, 0.2643], ["Ga", 0.7413, 0.75, 0.2643], ["As", 0.125, 0.375, 0.2202], ["Sb", 0.375, 0.125, 0.2202], ["As", 0.125, 0.875, 0.2202], ["Sb", 0.375, 0.625, 0.2202], ["As", 0.625, 0.375, 0.2202], ["Sb", 0.875, 0.125, 0.2202], ["As", 0.625, 0.875, 0.2202], ["Sb", 0.875, 0.625, 0.2202], ["Ga", 0.0087, 0.25, 0.1762], ["Ga", 0.2413, 0.0, 0.1762], ["Ga", 0.0087, 0.75, 0.1762], ["Ga", 0.2413, 0.5, 0.1762], ["Ga", 0.5087, 0.25, 0.1762], ["Ga", 0.7413, 0.0, 0.1762], ["Ga", 0.5087, 0.75, 0.1762], ["Ga", 0.7413, 0.5, 0.1762], ["As", 0.125, 0.125, 0.1321], ["Sb", 0.375, 0.375, 0.1321], ["As", 0.125, 0.625, 0.1321], ["Sb", 0.375, 0.875, 0.1321], ["As", 0.625, 0.125, 0.1321], ["Sb", 0.875, 0.375, 0.1321], ["As", 0.625, 0.625, 0.1321], ["Sb", 0.875, 0.875, 0.1321], ["Ga", 0.0031, 0.0107, 0.0861], ["Ga", 0.2373, 0.248, 0.0891], ["Ga", 0.0114, 0.4999, 0.0883], ["Ga", 0.2371, 0.7493, 0.0882], ["Ga", 0.5074, 0.0084, 0.0903], ["Ga", 0.7473, 0.2402, 0.0846], ["Ga", 0.5212, 0.4954, 0.0878], ["Ga", 0.7399, 0.7448, 0.0889], ["As", 0.1234, 0.3697, 0.0431], ["Sb", 0.3666, 0.1207, 0.0454], ["As", 0.1215, 0.8789, 0.0444], ["Sb", 0.3808, 0.62, 0.0487], ["As", 0.6299, 0.371, 0.0368], ["Sb", 0.8525, 0.0995, 0.0354], ["As", 0.6242, 0.8811, 0.0505], ["Sb", 0.8736, 0.6173, 0.0434], ["Ga", 0.9736, 0.2624, 0.0059], ["Ga", 0.2569, 0.9758, 0.9981], ["Ga", 0.9666, 0.7865, 0.0059], ["Ga", 0.2601, 0.4865, 0.006], ["Ga", 0.4685, 0.2712, 0.002], ["Ga", 0.6856, 0.8884, 0.9797], ["Ga", 0.4758, 0.7838, 0.0119], ["Ga", 0.7767, 0.4757, 0.9923], ["Si", 0.8689, 0.336, 0.7814], ["N", 0.9459, 0.2669, 0.5231], ["N", 0.5308, 0.2154, 0.7928], ["Si", 0.0909, 0.7105, 0.6446], ["O", 0.3139, 0.9863, 0.6644], ["O", 0.0082, 0.9585, 0.9613], ["O", 0.5114, 0.0796, 0.6819], ["O", 0.1001, 0.3229, 0.6758], ["O", 0.0387, 0.7828, 0.8763], ["O", 0.6184, 0.8003, 0.8221], ["O", 0.1466, 0.5053, 0.7194], ["O", 0.8919, 0.35, 0.45], ["Si", 0.7535, 0.3982, 0.8656], ["O", 0.6404, 0.1957, 0.4779], ["O", 0.7964, 0.3858, 0.82], ["O", 0.6769, 0.5254, 0.6939], ["O", 0.7261, 0.5829, 0.5138], ["N", 0.4497, 0.2152, 0.9475], ["Si", 0.4356, 0.7371, 0.7268], ["O", 0.6999, 0.0791, 0.634], ["Si", 0.6386, 0.4001, 0.6785], ["Ga", 0.9126, 0.5871, 0.5847], ["O", 0.4279, 0.4384, 0.8998], ["O", 0.0201, 0.6973, 0.6009], ["O", 0.6741, 0.7407, 0.5667], ["O", 0.2523, 0.6632, 0.5677], ["Ga", 0.5403, 0.1065, 0.9168], ["O", 0.9268, 0.1404, 0.8617], ["O", 0.3351, 0.2569, 0.8295], ["Si", 0.5551, 0.1048, 0.8252], ["Si", 0.3161, 0.1331, 0.928], ["Si", 0.9096, 0.7799, 0.7044], ["O", 0.5931, 0.5349, 0.5739], ["N", 0.2772, 0.2621, 0.9073], ["Ga", 0.8079, 0.1954, 0.642], ["Ga", 0.9251, 0.8445, 0.9284], ["O", 0.5622, 0.6799, 0.728], ["O", 0.9027, 0.8742, 0.4611], ["Si", 0.9562, 0.004, 0.8629], ["Si", 0.9528, 0.6842, 0.8614], ["O", 0.2449, 0.9742, 0.5919], ["Si", 0.1394, 0.6583, 0.9456], ["Si", 0.8793, 0.9679, 0.4997], ["O", 0.5706, 0.936, 0.7591], ["Si", 0.5044, 0.4777, 0.8605], ["Si", 0.3937, 0.941, 0.5049], ["Si", 0.0778, 0.3833, 0.7204], ["O", 0.8868, 0.6958, 0.5419], ["O", 0.9306, 0.4406, 0.5745], ["O", 0.111, 0.5404, 0.9208], ["N", 0.0023, 0.3505, 0.8865], ["O", 0.8302, 0.8318, 0.9743], ["O", 0.9805, 0.9522, 0.8202], ["Si", 0.9996, 0.3441, 0.4846], ["Si", 0.5655, 0.0601, 0.6377], ["O", 0.146, 0.2766, 0.7418], ["N", 0.363, 0.7873, 0.623], ["Ga", 0.4763, 0.8803, 0.9357], ["N", 0.7721, 0.2625, 0.7543], ["O", 0.305, 0.0389, 0.5192], ["Si", 0.3942, 0.3308, 0.7094], ["O", 0.967, 0.7718, 0.7474], ["N", 0.8799, 0.9307, 0.5488], ["O", 0.4568, 0.4322, 0.8188], ["O", 0.4827, 0.193, 0.5334], ["O", 0.9937, 0.6971, 0.6771], ["O", 0.7785, 0.7264, 0.6997], ["O", 0.8963, 0.1728, 0.6915], ["O", 0.8243, 0.2331, 0.5888], ["O", 0.3713, 0.0257, 0.7401], ["O", 0.1939, 0.4216, 0.8574], ["Ga", 0.9878, 0.8171, 0.5592], ["Si", 0.0696, 0.0598, 0.9384], ["O", 0.4042, 0.561, 0.6126], ["N", 0.2064, 0.0779, 0.9559], ["O", 0.7785, 0.8868, 0.7727], ["Si", 0.5675, 0.7412, 0.8621], ["O", 0.3588, 0.3925, 0.9746], ["N", 0.4439, 0.0041, 0.8194], ["O", 0.3869, 0.3351, 0.4595], ["O", 0.7379, 0.3766, 0.5402], ["N", 0.5963, 0.7015, 0.6448], ["O", 0.5701, 0.7806, 0.9672], ["O", 0.2669, 0.9013, 0.8501], ["Ga", 0.9753, 0.041, 0.6736], ["O", 0.5411, 0.9281, 0.6258], ["Si", 0.2556, 0.5511, 0.6934], ["O", 0.1164, 0.0937, 0.6873], ["Si", 0.7589, 0.6209, 0.9094], ["O", 0.9889, 0.1827, 0.9418], ["O", 0.4583, 0.8281, 0.6912], ["Si", 0.1705, 0.215, 0.6976], ["Si", 0.6654, 0.6523, 0.6035], ["N", 0.2059, 0.6174, 0.6487], ["O", 0.3387, 0.4408, 0.6861], ["O", 0.3784, 0.8825, 0.9819], ["N", 0.5261, 0.9922, 0.4924], ["N", 0.4744, 0.8348, 0.8824], ["O", 0.019, 0.566, 0.8528], ["Si", 0.236, 0.2892, 0.8594], ["Si", 0.4943, 0.4655, 0.6023], ["O", 0.1899, 0.611, 0.9864], ["O", 0.0333, 0.4764, 0.4816], ["N", 0.9937, 0.048, 0.4867], ["O", 0.233, 0.7008, 0.4878], ["Ga", 0.8092, 0.0432, 0.5827], ["N", 0.3929, 0.0291, 0.905], ["O", 0.8778, 0.7197, 0.8252], ["O", 0.3955, 0.8118, 0.7655], ["Ga", 0.5106, 0.2882, 0.4939], ["Si", 0.241, 0.7565, 0.5318], ["Si", 0.0078, 0.2442, 0.8488], ["Si", 0.4339, 0.2216, 0.5767], ["Si", 0.7529, 0.7115, 0.5277], ["O", 0.896, 0.3609, 0.9673], ["O", 0.3024, 0.1866, 0.5789], ["N", 0.7587, 0.3243, 0.6721], ["Si", 0.2679, 0.8991, 0.6312], ["N", 0.3195, 0.209, 0.6927], ["Ga", 0.6185, 0.258, 0.7504], ["Si", 0.306, 0.6563, 0.6124], ["O", 0.4405, 0.3596, 0.5801], ["O", 0.8784, 0.692, 0.9048], ["O", 0.9775, 0.2869, 0.8052], ["O", 0.6686, 0.0284, 0.8189], ["N", 0.5419, 0.3299, 0.7083], ["N", 0.5542, 0.4397, 0.496], ["Ga", 0.9114, 0.8375, 0.7916], ["O", 0.9154, 0.9058, 0.6862], ["O", 0.793, 0.3036, 0.9001], ["Si", 0.6629, 0.908, 0.7942], ["Si", 0.0471, 0.1607, 0.5114], ["O", 0.7169, 0.7888, 0.4914], ["Si", 0.9166, 0.2981, 0.9229], ["O", 0.3605, 0.8319, 0.5321], ["O", 0.7835, 0.5972, 0.6141], ["O", 0.7309, 0.5649, 0.9518], ["O", 0.0781, 0.0089, 0.8917], ["O", 0.6666, 0.7108, 0.8946], ["O", 0.7962, 0.522, 0.8789], ["Si", 0.4235, 0.3112, 0.7986], ["Si", 0.3822, 0.3405, 0.9292], ["O", 0.0263, 0.7329, 0.9578], ["Si", 0.3774, 0.0739, 0.6946], ["O", 0.5708, 0.4219, 0.6373], ["O", 0.9135, 0.0697, 0.6238], ["Si", 0.6593, 0.661, 0.6932], ["O", 0.1366, 0.202, 0.8482], ["O", 0.5704, 0.1617, 0.8688], ["Si", 0.438, 0.9447, 0.7713], ["Si", 0.2407, 0.0763, 0.5605], ["O", 0.6189, 0.4075, 0.8692], ["Si", 0.082, 0.4724, 0.8799], ["O", 0.3619, 0.8978, 0.4581], ["O", 0.1463, 0.8381, 0.6415], ["O", 0.5009, 0.1526, 0.6102], ["O", 0.2239, 0.7455, 0.923], ["Si", 0.3933, 0.9417, 0.8618], ["Si", 0.653, 0.4778, 0.5286], ["Ga", 0.175, 0.8414, 0.8845], ["O", 0.3357, 0.6455, 0.7163], ["O", 0.114, 0.1159, 0.5503], ["O", 0.8664, 0.9414, 0.8916], ["O", 0.1274, 0.8304, 0.5388], ["N", 0.1142, 0.2522, 0.4782], ["Si", 0.4933, 0.8108, 0.6449], ["O", 0.7593, 0.0207, 0.4834], ["O", 0.6016, 0.991, 0.9472], ["Si", 0.8613, 0.3309, 0.5584], ["N", 0.9374, 0.3816, 0.7361], ["Si", 0.6448, 0.0698, 0.506], ["Si", 0.8445, 0.2895, 0.7109], ["O", 0.5136, 0.6132, 0.8557], ["O", 0.3674, 0.3454, 0.7568], ["O", 0.6804, 0.0743, 0.5519]]}, "definitions": "The barrier for holes is the channel's valence edge less the insulator's, and that for electrons is the insulator's conduction edge less the channel's. By our own rule, the glass's valence edge passes over one filled level for every 20 anions, which in oxides usually puts it 0.2 to 0.7 eV under the highest, and with nitrogen can put it further. Its conduction edge passes over up to as many empty levels that are spread over fewer than ten atoms.", "run_times": ["r²SCAN and HSE06 on the channel's crystal in our DFT code (8 atoms): 91 s on 16 vCPUs (AMD EPYC).", "melt, quench and vibrations of the glass with PET-MAD, 6 runs (120 atoms): 1,147 to 1,505 s each on 4 vCPUs (Intel Xeon).", "r²SCAN relaxation of the glass in our DFT code, 6 runs (120 atoms): 167 to 395 s each on 16 vCPUs (AMD EPYC).", "levels of the glass in our DFT code, once with HSE06 and twice with dielectric-dependent PBE0, 6 runs (120 atoms): 233 to 493 s each on 16 vCPUs (AMD EPYC, Intel Xeon).", "melt and quench of the insulator on the channel with PET-MAD, 10 runs (263 atoms): 577 to 1,723 s each on 16 vCPUs (AMD EPYC, Intel Xeon).", "r²SCAN relaxation of the stack in our DFT code, 10 runs (263 atoms): 332 to 849 s each on 16 vCPUs (Intel Xeon)."]}